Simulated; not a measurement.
{"formula": "Mg8Ir2Ga", "space_group": "C2/m", "property": "Bader charges", "method": {"name": "r²SCAN, with Bader's analysis of the density", "program": "our DFT code", "known_error": "In our tests on over 100 crystals, our DFT code's and VASP's mean charges of an element differed by 0.01 e in the median, and by about 0.3 e at most, in perchlorates, where our DFT code's match a calculation with all the electrons."}, "notes": ["Sites are numbered by element in the order of the structure's list, and are given only where an element's atoms differ by 0.05 e or more.", "A Bader charge is not an oxidation state: in a salt it's usually smaller, and in an alloy it also counts how the atoms share the space.", "Our own script averages the atoms' charges, and gives any maximum of the density on a bond between two like atoms of a non-metal or metalloid to those atoms.", "Electrons between the atoms, as in an electride, count as an atom's unless the density has a maximum there.", "The values leave out spin–orbit coupling."], "values": {"mean_charges_e": {"Mg": 1.48, "Ir": -4.52, "Ga": -2.81}, "charges_of_unlike_sites_e": {"Mg1": 1.5, "Mg2": 1.5, "Mg3": 1.49, "Mg4": 1.43}, "mean_basin_volumes_Å3": {"Mg": 6.9, "Ir": 50.5, "Ga": 44.2}}, "structure": {"cell": {"a": 14.503, "b": 4.467, "c": 6.765, "beta": 113.63}, "sites": [["Mg", "4i", 0.1242, 0, 0.4481], ["Mg", "4i", 0.1753, 0, 0.9151], ["Mg", "4i", 0.3309, 0, 0.7665], ["Mg", "4i", 0.47, 0, 0.2704], ["Ir", "4i", 0.3002, 0, 0.3391], ["Ga", "2a", 0, 0, 0]], "relaxed_in": "r²SCAN", "starting_structure": "a calculated one from the Alexandria database"}, "ground_state": {"method": "r²SCAN", "program": "our DFT code", "energy_above_hull_meV_per_atom": 60, "magnetic_order": "none"}, "run_times": {"this_property": ["Our DFT code, r²SCAN single point with Bader charges (11 atoms, 432 k-points): 16 s on 16 vCPUs (AMD EPYC)."]}}